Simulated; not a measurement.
{"formula": "Ti3Ni4As4", "space_group": "I-42m", "property": "Bader charges", "method": {"name": "r²SCAN, with Bader's analysis of the density", "program": "our DFT code", "known_error": "In our tests on over 100 crystals, our DFT code's and VASP's mean charges of an element differed by 0.01 e in the median, and by about 0.3 e at most, in perchlorates, where our DFT code's match a calculation with all the electrons."}, "notes": ["A Bader charge is not an oxidation state: in a salt it's usually smaller, and in an alloy it also counts how the atoms share the space.", "Our own script averages the atoms' charges, and gives any maximum of the density on a bond between two like atoms of a non-metal or metalloid to those atoms."], "values": {"mean_charges_e": {"Ti": 1.46, "Ni": -0.41, "As": -0.68}, "mean_basin_volumes_Å3": {"Ti": 9.9, "Ni": 13.9, "As": 21.6}}, "structure": {"cell": {"a": 5.578, "c": 11.033}, "sites": [["Ti", "2a", 0, 0, 0], ["Ti", "4d", 0, 0.5, 0.25], ["Ni", "8i", 0.2447, 0.2447, 0.1273], ["As", "4c", 0, 0.5, 0], ["As", "4e", 0, 0, 0.2568]], "relaxed_in": "r²SCAN", "starting_structure": "a calculated one from the Open Quantum Materials Database"}, "ground_state": {"method": "r²SCAN", "program": "our DFT code", "energy_above_hull_meV_per_atom": 0, "magnetic_order": "none"}, "notes_on_the_results": {"notes": ["The remaining notes are on the crystal's structure and ground state.", "At its size, the gap in r²SCAN is typically 20 to 40% too narrow, by our tests, and can be under half the real one."]}, "run_times": {"this_property": ["Our DFT code, r²SCAN single point with Bader charges (11 atoms, 245 k-points): 35 s on 4 vCPUs (AMD EPYC)."]}}